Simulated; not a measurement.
{"formula": "Tl2NiVF6", "space_group": "Fm-3m", "property": "effective masses", "method": {"name": "r²SCAN+U without spin–orbit coupling or phonons, as the bare bands' conductivity masses, averaged over each edge's carriers at 300 K", "program": "The DFT code and BoltzTraP2 26.3.1"}, "notes": ["The distance to the next band is the least at one k-point, among the states within 0.1 eV of the edge.", "A density-of-states mass is that of one band with both spins which would hold as many carriers.", "Spin–orbit coupling on its heavy atoms can change the masses markedly.", "The moments are held in their order, which a real crystal may have lost at 300 K. Another order, even of nearly the same energy, can halve or double a heavy mass.", "Values are capped at 50 mₑ. A heavier mass is only rough, and the interpolation's noise can make it far too light.", "These masses can depend strongly on the U, and with the same U two codes differed by a quarter in one of our tests. Real carriers in such a crystal may hop as small polarons, which are left out.", "The remaining notes are on the crystal's structure and ground state.", "In our tests on five chlorides and bromides, the gap in r²SCAN with a U was up to 1.5 eV too narrow. We have tested no fluoride, whose gap may be several eV too narrow.", "With spin–orbit coupling a gap in r²SCAN+U is usually too narrow, so it needn't be nearer the real one than the gap without.", "r²SCAN+U can choose the wrong magnetic order, or give one to a crystal that really has none."], "caution": "Some of these results are doubtful; see the notes after them.", "values": {"electron_mass_mₑ": 0.96, "electron_density_of_states_mass_mₑ": 1.2, "effective_density_of_conduction_states_at_300_K_per_cm3": 3.3e+19, "conduction_bottom_at": "X", "distance_to_the_next_conduction_band_of_its_spin_eV": 0.19, "distance_to_the_conduction_bottom_of_the_other_spin_eV": 0.23, "hole_mass_mₑ": "over 50", "hole_density_of_states_mass_mₑ": 37, "effective_density_of_valence_states_at_300_K_per_cm3": 5.6e+21, "valence_top_at": "X", "distance_to_the_next_valence_band_of_its_spin_eV": 0.0, "distance_to_the_valence_top_of_the_other_spin_eV": 2.59}, "structure": {"cell": {"a": 8.282}, "sites": [["Tl", "8c", 0.25, 0.25, 0.25], ["Ni", "4a", 0, 0, 0], ["V", "4b", 0.5, 0.5, 0.5], ["F", "24e", 0.2452, 0, 0]], "relaxed_in": "r²SCAN+U (U = 2.4 eV on Ni and 1 eV on V)", "starting_structure": "a calculated one from the Alexandria database"}, "ground_state": {"method": "r²SCAN+U", "program": "dft", "energy_above_hull_meV_per_atom": 47, "magnetic_order": "ferromagnetic"}, "notes_on_the_results": {"notes": ["Holes, whose edge lies at X: 60 mₑ in all directions. Their density-of-states mass, that of one band with both spins which would hold as many carriers as all their valleys do, is 36.7 mₑ. Two bands of one spin meet at the edge, to within 5 meV. The other spin's edge lies about 2.59 eV lower.", "The remaining notes are on the crystal's structure and ground state.", "The lowest calculated mixture of competing phases rests on the fitted energy of Ni, with which that metal's compounds are usually off by 0.1 eV for each of its atoms, and seldom by over 0.3. Alloys and other metal-rich compounds of Ni are left out in r²SCAN+U, and one of them might lower the mixture."], "on_the_method": {"known_error": "We have no test on magnets or on bands as narrow as its holes', whose masses depend strongly on the functional and the U, and whose real carriers often hop as small polarons."}}, "run_times": {"this_property": ["r²SCAN+U single point with band energies, 4 runs (10 atoms, 8×8×8 k-mesh, spin-polarised): from 19 s (bands at 1 k-point) to 31 s (bands at 20 k-points) on 4 vCPUs (Intel Xeon), summing to 97 s.", "r²SCAN+U single point with band energies, 3 runs (10 atoms, 8×8×8 k-mesh, spin-polarised): from 8 s (bands at 75 k-points) to 23 s (bands at 320 k-points) on 16 vCPUs (Intel Xeon), summing to 46 s.", "BoltzTraP2, band interpolation and Boltzmann transport (10 atoms, 6 bands, 122 irreducible k-points): 9 s on 4 vCPUs (AMD EPYC).", "Together these used 19 vCPU-minutes."]}}